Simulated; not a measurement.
{"material": "amorphous Ga₂Zr₂O₇ on Si", "family": "amorphous insulators on silicon, germanium and other cubic channels", "design": {"channel": "Si", "host": "Ga", "guest": "Zr", "share": 0.5, "nitrogen": 0}, "what": "one periodic stack of amorphous Ga₂Zr₂O₇ and Si(001), with two interfaces", "formula": "Ga22Zr22O93Si88", "method": "A stack is periodic, with two abrupt interfaces on Si(001), and has no native oxide, interlayer, hydrogen or fixed charge. The insulator has just enough extra anions to take the electrons of the faces' cut bonds. The insulator was melted and quenched between the faces by the learned potential PET-MAD, with every mass set to 25 u, under restraints that keep the channel whole, its back bonds free of anions, the anions apart and the film unpolarised. Then r²SCAN relaxed it for up to about eight steps at one k-point, with the channel's inner planes held, and lined up the two sides by the potentials at their atoms. The insulator's edges are medians over 6 cells of the glass alone, which PET-MAD quenched and r²SCAN relaxed. They are from PBE0 with 1/ε∞ of exact exchange, in one snapshot of PET-MAD's zero-point and 300 K vibrations. The channel's edges are HSE06's at r²SCAN's lattice, with the valence edge raised as spin–orbit coupling raises r²SCAN's. The code is our DFT code, but for the channel's lattice and spin–orbit shift and the glass's ε∞, which are VASP's.", "check_against_measurements": {"summary": "This method failed its check, against internal photoemission from one group on 12 channels and photoemission from seven groups on silicon. Between channels, a change in the insulator's conduction edge over the channel's valence edge was 0.68 eV off (root mean square), where 0.5 was allowed and predicting no change gives 0.70. A change of insulator was 0.69 eV off for electrons, against 0.64, and 0.87 for holes, against 0.92. Without silica, both were about twice as far off as predicting no change. Against internal photoemission, the conduction edges of insulators other than silica lay 0.5 eV too low on silicon, on average, and 0.5 eV too high on germanium. Barriers for holes were 0.7 eV too high on average, and Al₂O₃'s and HfO₂'s on silicon 0.9 to 2.3 eV too high. Nine of the alloy channels weren't compared, SiGe among them. The channel's gap, which the barrier for electrons subtracts, is unchecked, as are the density, the permittivity and the bonds.", "properties": {}}, "caveats": ["The potential feels no long-range field, and it sets where the ions near the interface end up, and so the interface's dipole. Melting eight pairs again in r²SCAN moved their mean barriers by up to 0.7 eV, and the standard errors leave that out.", "A stack has a gap if r²SCAN gives it over 0.3 eV at its one k-point. The others are averaged in, and the mean is unsound if they are the majority.", "By our own rule, a cell is partly crystallised if its cations' strongest Bragg peak is over half a perfect crystal's. Glassy ones have 0.15 to 0.4 of it, and some lie between.", "The hybrid's gaps of these glasses can miss those of real films by about 2 eV either way. Silica's is 9.9 eV against a measured 8.9 (Afanas'ev and Stesmans, 2000)."], "against_photoemission": "This very pair wasn't compared. In the check's ZrO₂ on Si, the insulator's conduction edge over the channel's valence edge is 0.57 eV below the median of 3 series of measurements (whose values span 1.0 eV), and the barrier for holes is 0.30 eV above the median of 3 series of measurements (whose values span 0.6 eV). This design may miss by another amount.", "this_stack": {"electron_barrier_ev": 0.38, "hole_barrier_ev": 4.15, "r2scan_gap_at_one_k_point_ev": 0.978}, "mean_of_all_stacks": {"electron_barrier_ev": 0.515, "hole_barrier_ev": 4.017, "percent_with_a_gap": 90.0}, "partly_crystallised": false, "strongest_bragg_peak_of_the_cations": 0.227, "mean_atom_of_the_channel_faces": {"bonds_to_insulator_anions": 2.0, "bonds_to_insulator_cations": 0.0, "bonds_along_the_face": 0.0, "share_with_under_four_bonds": 0.0}, "largest_force_left_ev_angstrom": 0.102, "quench_ps": 14.7, "structure_from_learned_potential": {"lattice_angstrom": [[10.88, 0.0, 0.0], [0.0, 10.88, 0.0], [0.0, 0.0, 31.812]], "sites_fractional": [["Si", 0.0181, 0.0127, 0.4316], ["Si", 0.2087, 0.2381, 0.4298], ["Si", 0.0228, 0.5171, 0.4293], ["Si", 0.2386, 0.7157, 0.4241], ["Si", 0.5056, 0.0333, 0.4339], ["Si", 0.7242, 0.2265, 0.4269], ["Si", 0.5362, 0.5053, 0.4323], ["Si", 0.7137, 0.7369, 0.4263], ["Si", 0.1115, 0.372, 0.3832], ["Si", 0.3658, 0.1352, 0.3891], ["Si", 0.1286, 0.8723, 0.3876], ["Si", 0.3806, 0.6042, 0.3859], ["Si", 0.6277, 0.3706, 0.3833], ["Si", 0.8701, 0.1138, 0.3875], ["Si", 0.6037, 0.8794, 0.3869], ["Si", 0.8713, 0.6278, 0.389], ["Si", 0.9897, 0.2429, 0.3423], ["Si", 0.251, 0.0011, 0.3442], ["Si", 0.9978, 0.751, 0.3441], ["Si", 0.2476, 0.4921, 0.3421], ["Si", 0.4947, 0.2504, 0.3428], ["Si", 0.7437, 0.9934, 0.3436], ["Si", 0.4922, 0.7451, 0.3429], ["Si", 0.7534, 0.5007, 0.343], ["Si", 0.125, 0.125, 0.2992], ["Si", 0.375, 0.375, 0.2992], ["Si", 0.125, 0.625, 0.2992], ["Si", 0.375, 0.875, 0.2992], ["Si", 0.625, 0.125, 0.2992], ["Si", 0.875, 0.375, 0.2992], ["Si", 0.625, 0.625, 0.2992], ["Si", 0.875, 0.875, 0.2992], ["Si", 0.0, 0.0, 0.2565], ["Si", 0.25, 0.25, 0.2565], ["Si", 0.0, 0.5, 0.2565], ["Si", 0.25, 0.75, 0.2565], ["Si", 0.5, 0.0, 0.2565], ["Si", 0.75, 0.25, 0.2565], ["Si", 0.5, 0.5, 0.2565], ["Si", 0.75, 0.75, 0.2565], ["Si", 0.125, 0.375, 0.2137], ["Si", 0.375, 0.125, 0.2137], ["Si", 0.125, 0.875, 0.2137], ["Si", 0.375, 0.625, 0.2137], ["Si", 0.625, 0.375, 0.2137], ["Si", 0.875, 0.125, 0.2137], ["Si", 0.625, 0.875, 0.2137], ["Si", 0.875, 0.625, 0.2137], ["Si", 0.0, 0.25, 0.171], ["Si", 0.25, 0.0, 0.171], ["Si", 0.0, 0.75, 0.171], ["Si", 0.25, 0.5, 0.171], ["Si", 0.5, 0.25, 0.171], ["Si", 0.75, 0.0, 0.171], ["Si", 0.5, 0.75, 0.171], ["Si", 0.75, 0.5, 0.171], ["Si", 0.125, 0.125, 0.1282], ["Si", 0.375, 0.375, 0.1282], ["Si", 0.125, 0.625, 0.1282], ["Si", 0.375, 0.875, 0.1282], ["Si", 0.625, 0.125, 0.1282], ["Si", 0.875, 0.375, 0.1282], ["Si", 0.625, 0.625, 0.1282], ["Si", 0.875, 0.875, 0.1282], ["Si", 0.0006, 0.0008, 0.086], ["Si", 0.2496, 0.2515, 0.0866], ["Si", 0.997, 0.5021, 0.0834], ["Si", 0.2488, 0.7519, 0.0841], ["Si", 0.502, 0.9959, 0.0842], ["Si", 0.7511, 0.2496, 0.0852], ["Si", 0.4975, 0.5025, 0.0872], ["Si", 0.7536, 0.7436, 0.084], ["Si", 0.1307, 0.3801, 0.0433], ["Si", 0.3695, 0.1216, 0.0445], ["Si", 0.1188, 0.8741, 0.0417], ["Si", 0.3761, 0.6246, 0.0427], ["Si", 0.6178, 0.3741, 0.0461], ["Si", 0.8826, 0.1297, 0.0427], ["Si", 0.6315, 0.8708, 0.0412], ["Si", 0.8682, 0.6147, 0.0362], ["Si", 0.0293, 0.2398, 0.0002], ["Si", 0.2241, 0.023, 0.0012], ["Si", 0.9765, 0.7691, 0.9976], ["Si", 0.2746, 0.4815, 0.9991], ["Si", 0.4746, 0.2671, 0.0046], ["Si", 0.7787, 0.9842, 0.0013], ["Si", 0.5262, 0.7189, 0.0009], ["Si", 0.7171, 0.4917, 0.9946], ["O", 0.4048, 0.1246, 0.7136], ["O", 0.979, 0.2367, 0.524], ["Ga", 0.8656, 0.0468, 0.8637], ["O", 0.4639, 0.8853, 0.8019], ["Zr", 0.7106, 0.1049, 0.5834], ["Ga", 0.2749, 0.6297, 0.651], ["O", 0.1166, 0.1233, 0.4463], ["O", 0.2471, 0.5306, 0.9519], ["O", 0.7478, 0.8176, 0.4678], ["O", 0.6793, 0.5486, 0.6311], ["Ga", 0.354, 0.8612, 0.5025], ["Zr", 0.4821, 0.9648, 0.7432], ["Ga", 0.8343, 0.3256, 0.5174], ["O", 0.3005, 0.2819, 0.7968], ["O", 0.735, 0.3919, 0.9567], ["Zr", 0.3281, 0.5022, 0.8957], ["O", 0.8705, 0.1736, 0.8995], ["Zr", 0.3785, 0.8843, 0.9135], ["Zr", 0.0789, 0.616, 0.822], ["Ga", 0.8687, 0.2962, 0.6506], ["O", 0.1568, 0.7671, 0.7909], ["Zr", 0.1447, 0.8337, 0.7223], ["O", 0.8381, 0.3959, 0.8633], ["Ga", 0.9815, 0.5681, 0.5244], ["Ga", 0.2062, 0.8963, 0.6111], ["Ga", 0.2959, 0.4519, 0.7877], ["O", 0.7979, 0.657, 0.9238], ["Zr", 0.838, 0.8349, 0.5197], ["O", 0.4369, 0.574, 0.6561], ["O", 0.2364, 0.3134, 0.4726], ["O", 0.4811, 0.3163, 0.6352], ["O", 0.6934, 0.272, 0.5483], ["O", 0.8978, 0.5888, 0.7934], ["Ga", 0.5815, 0.4585, 0.7498], ["O", 0.1287, 0.6212, 0.4368], ["O", 0.5297, 0.5172, 0.5637], ["O", 0.5394, 0.106, 0.7903], ["O", 0.782, 0.3031, 0.4646], ["Ga", 0.553, 0.3745, 0.5276], ["O", 0.7617, 0.0791, 0.814], ["O", 0.4252, 0.5004, 0.7579], ["O", 0.6199, 0.6085, 0.9805], ["O", 0.6662, 0.593, 0.7275], ["Zr", 0.6887, 0.2021, 0.7704], ["O", 0.9069, 0.4038, 0.6102], ["O", 0.8606, 0.1616, 0.7466], ["Zr", 0.0823, 0.4843, 0.709], ["Zr", 0.5478, 0.1959, 0.6731], ["Ga", 0.8032, 0.5571, 0.5895], ["O", 0.6831, 0.3909, 0.7922], ["O", 0.5585, 0.7734, 0.6167], ["O", 0.1614, 0.4941, 0.6479], ["O", 0.374, 0.371, 0.991], ["Zr", 0.6931, 0.2151, 0.9307], ["Ga", 0.5267, 0.4685, 0.6202], ["O", 0.9745, 0.7286, 0.5099], ["Zr", 0.9119, 0.9922, 0.7743], ["O", 0.7008, 0.6459, 0.846], ["Zr", 0.98, 0.3363, 0.8962], ["O", 0.9887, 0.9947, 0.8289], ["O", 0.1249, 0.1289, 0.9866], ["O", 0.3398, 0.9999, 0.5985], ["Ga", 0.0037, 0.2055, 0.7154], ["O", 0.2043, 0.671, 0.7024], ["O", 0.2893, 0.9358, 0.7459], ["O", 0.1123, 0.4694, 0.5496], ["O", 0.0494, 0.5229, 0.8841], ["O", 0.4954, 0.5633, 0.8982], ["Zr", 0.0589, 0.0585, 0.5296], ["O", 0.9569, 0.6114, 0.7065], ["O", 0.2284, 0.9643, 0.521], ["O", 0.1175, 0.9173, 0.6635], ["O", 0.4582, 0.8089, 0.5446], ["O", 0.5817, 0.0237, 0.6386], ["O", 0.365, 0.3309, 0.8865], ["O", 0.6193, 0.128, 0.4445], ["O", 0.6514, 0.0484, 0.7189], ["O", 0.9688, 0.7359, 0.8582], ["Ga", 0.0522, 0.4932, 0.604], ["O", 0.1556, 0.2885, 0.7236], ["O", 0.4364, 0.0052, 0.4801], ["Zr", 0.5865, 0.6885, 0.6752], ["O", 0.2577, 0.5406, 0.8372], ["O", 0.7614, 0.9129, 0.8715], ["O", 0.8761, 0.8781, 0.9859], ["O", 0.9644, 0.846, 0.7347], ["O", 0.9904, 0.317, 0.9588], ["O", 0.7322, 0.7139, 0.5555], ["O", 0.5553, 0.0399, 0.5597], ["Ga", 0.9865, 0.0059, 0.6385], ["O", 0.0765, 0.0612, 0.7414], ["Zr", 0.5899, 0.9997, 0.8458], ["O", 0.4815, 0.7719, 0.9552], ["Zr", 0.2476, 0.147, 0.7513], ["O", 0.974, 0.9687, 0.4791], ["O", 0.0658, 0.9737, 0.5874], ["O", 0.1945, 0.1863, 0.5453], ["Zr", 0.3665, 0.1064, 0.5399], ["O", 0.6132, 0.1456, 0.8804], ["O", 0.7295, 0.0609, 0.9615], ["Ga", 0.4901, 0.9182, 0.5973], ["O", 0.935, 0.3634, 0.6999], ["O", 0.2865, 0.967, 0.9593], ["O", 0.6236, 0.6252, 0.4421], ["O", 0.9593, 0.6279, 0.5888], ["O", 0.8216, 0.9843, 0.6318], ["O", 0.8401, 0.0155, 0.548], ["O", 0.7916, 0.8353, 0.7854], ["Zr", 0.2862, 0.1955, 0.8551], ["Ga", 0.8125, 0.7773, 0.8399], ["Ga", 0.129, 0.3298, 0.5168], ["Zr", 0.2836, 0.8879, 0.8175], ["O", 0.2716, 0.798, 0.8739], ["O", 0.7428, 0.7949, 0.6893], ["O", 0.3158, 0.749, 0.4656], ["O", 0.041, 0.7181, 0.9553], ["O", 0.3854, 0.0288, 0.8711], ["O", 0.2617, 0.742, 0.6102], ["O", 0.8266, 0.4878, 0.5348], ["O", 0.6061, 0.3059, 0.7207], ["O", 0.1365, 0.5031, 0.7701], ["O", 0.232, 0.0633, 0.81], ["Ga", 0.7077, 0.9535, 0.6727], ["O", 0.5345, 0.217, 0.962], ["O", 0.0004, 0.4617, 0.4765], ["O", 0.4342, 0.2664, 0.5402], ["O", 0.1206, 0.2446, 0.8716], ["O", 0.7221, 0.2192, 0.6401], ["O", 0.4994, 0.8238, 0.7042], ["O", 0.5444, 0.8456, 0.8837], ["Ga", 0.7763, 0.5009, 0.8256], ["Zr", 0.6248, 0.6854, 0.908], ["Ga", 0.9607, 0.6536, 0.9107], ["O", 0.9852, 0.1647, 0.6583], ["Zr", 0.8315, 0.6975, 0.7389], ["Ga", 0.566, 0.6894, 0.563], ["O", 0.517, 0.4364, 0.4764]]}, "structure_after_r2scan": {"lattice_angstrom": [[10.88, 0.0, 0.0], [0.0, 10.88, 0.0], [0.0, 0.0, 31.812]], "sites_fractional": [["Si", 0.0212, 0.0137, 0.4296], ["Si", 0.2127, 0.2377, 0.4282], ["Si", 0.0252, 0.5179, 0.4278], ["Si", 0.2401, 0.7168, 0.4235], ["Si", 0.5107, 0.0363, 0.4319], ["Si", 0.7273, 0.2296, 0.4249], ["Si", 0.5361, 0.5079, 0.4298], ["Si", 0.7157, 0.7366, 0.4247], ["Si", 0.1139, 0.372, 0.3827], ["Si", 0.3688, 0.1359, 0.3881], ["Si", 0.1305, 0.8725, 0.3871], ["Si", 0.3817, 0.6064, 0.3854], ["Si", 0.6287, 0.3722, 0.3823], ["Si", 0.8729, 0.1153, 0.387], ["Si", 0.6068, 0.8806, 0.3863], ["Si", 0.8732, 0.6281, 0.3886], ["Si", 0.9915, 0.2439, 0.3417], ["Si", 0.2519, 0.0016, 0.3436], ["Si", 0.9992, 0.7511, 0.3436], ["Si", 0.2489, 0.4937, 0.3416], ["Si", 0.4962, 0.2513, 0.3419], ["Si", 0.7454, 0.995, 0.343], ["Si", 0.4937, 0.7462, 0.3424], ["Si", 0.7545, 0.5018, 0.3423], ["Si", 0.125, 0.125, 0.2992], ["Si", 0.375, 0.375, 0.2992], ["Si", 0.125, 0.625, 0.2992], ["Si", 0.375, 0.875, 0.2992], ["Si", 0.625, 0.125, 0.2992], ["Si", 0.875, 0.375, 0.2992], ["Si", 0.625, 0.625, 0.2992], ["Si", 0.875, 0.875, 0.2992], ["Si", 0.0, 0.0, 0.2565], ["Si", 0.25, 0.25, 0.2565], ["Si", 0.0, 0.5, 0.2565], ["Si", 0.25, 0.75, 0.2565], ["Si", 0.5, 0.0, 0.2565], ["Si", 0.75, 0.25, 0.2565], ["Si", 0.5, 0.5, 0.2565], ["Si", 0.75, 0.75, 0.2565], ["Si", 0.125, 0.375, 0.2137], ["Si", 0.375, 0.125, 0.2137], ["Si", 0.125, 0.875, 0.2137], ["Si", 0.375, 0.625, 0.2137], ["Si", 0.625, 0.375, 0.2137], ["Si", 0.875, 0.125, 0.2137], ["Si", 0.625, 0.875, 0.2137], ["Si", 0.875, 0.625, 0.2137], ["Si", 0.0, 0.25, 0.171], ["Si", 0.25, 0.0, 0.171], ["Si", 0.0, 0.75, 0.171], ["Si", 0.25, 0.5, 0.171], ["Si", 0.5, 0.25, 0.171], ["Si", 0.75, 0.0, 0.171], ["Si", 0.5, 0.75, 0.171], ["Si", 0.75, 0.5, 0.171], ["Si", 0.125, 0.125, 0.1282], ["Si", 0.375, 0.375, 0.1282], ["Si", 0.125, 0.625, 0.1282], ["Si", 0.375, 0.875, 0.1282], ["Si", 0.625, 0.125, 0.1282], ["Si", 0.875, 0.375, 0.1282], ["Si", 0.625, 0.625, 0.1282], ["Si", 0.875, 0.875, 0.1282], ["Si", 0.0016, 0.0006, 0.0858], ["Si", 0.2507, 0.2509, 0.0864], ["Si", 0.9979, 0.5017, 0.0833], ["Si", 0.2497, 0.7517, 0.084], ["Si", 0.5021, 0.9959, 0.0842], ["Si", 0.7518, 0.2496, 0.0851], ["Si", 0.4984, 0.5018, 0.0869], ["Si", 0.7536, 0.7435, 0.0837], ["Si", 0.1316, 0.3798, 0.0428], ["Si", 0.3715, 0.1217, 0.0439], ["Si", 0.1209, 0.8742, 0.0412], ["Si", 0.3771, 0.6249, 0.0419], ["Si", 0.6192, 0.3739, 0.0454], ["Si", 0.8835, 0.1305, 0.0422], ["Si", 0.6319, 0.8724, 0.0406], ["Si", 0.8703, 0.6149, 0.0357], ["Si", 0.0317, 0.2389, 0.9999], ["Si", 0.2253, 0.0238, 0.0011], ["Si", 0.9776, 0.7705, 0.9976], ["Si", 0.2771, 0.4802, 0.999], ["Si", 0.476, 0.2679, 0.0043], ["Si", 0.781, 0.9844, 0.0012], ["Si", 0.529, 0.7193, 0.0007], ["Si", 0.7197, 0.4925, 0.9947], ["O", 0.4113, 0.129, 0.7118], ["O", 0.9837, 0.2406, 0.5219], ["Ga", 0.8702, 0.0531, 0.8624], ["O", 0.4706, 0.8886, 0.8001], ["Zr", 0.7171, 0.1125, 0.5799], ["Ga", 0.2798, 0.6348, 0.6497], ["O", 0.1197, 0.1235, 0.4454], ["O", 0.2465, 0.5297, 0.9515], ["O", 0.7515, 0.8166, 0.4666], ["O", 0.6851, 0.5542, 0.6289], ["Ga", 0.3581, 0.8659, 0.5002], ["Zr", 0.4891, 0.9684, 0.7417], ["Ga", 0.8419, 0.3334, 0.5138], ["O", 0.3033, 0.287, 0.7959], ["O", 0.7391, 0.3956, 0.9554], ["Zr", 0.3262, 0.507, 0.8952], ["O", 0.8739, 0.1795, 0.898], ["Zr", 0.3827, 0.8872, 0.9137], ["Zr", 0.0852, 0.621, 0.8208], ["Ga", 0.874, 0.2988, 0.649], ["O", 0.1627, 0.7731, 0.7898], ["Zr", 0.1513, 0.8408, 0.7209], ["O", 0.848, 0.4019, 0.8609], ["Ga", 0.9892, 0.5725, 0.523], ["Ga", 0.2123, 0.9007, 0.6087], ["Ga", 0.302, 0.4568, 0.7864], ["O", 0.8009, 0.6614, 0.92], ["Zr", 0.8436, 0.8388, 0.5176], ["O", 0.4421, 0.579, 0.6536], ["O", 0.2433, 0.3107, 0.4716], ["O", 0.4886, 0.3221, 0.6335], ["O", 0.6994, 0.2779, 0.5455], ["O", 0.9035, 0.5923, 0.7912], ["Ga", 0.5892, 0.4609, 0.7474], ["O", 0.1307, 0.6216, 0.4366], ["O", 0.5361, 0.5223, 0.5613], ["O", 0.5465, 0.1091, 0.7884], ["O", 0.781, 0.3131, 0.4621], ["Ga", 0.5582, 0.3786, 0.5245], ["O", 0.7685, 0.0837, 0.8122], ["O", 0.4317, 0.4996, 0.7556], ["O", 0.6232, 0.6097, 0.9791], ["O", 0.6714, 0.5964, 0.7249], ["Zr", 0.696, 0.2049, 0.7685], ["O", 0.9134, 0.4076, 0.6093], ["O", 0.8683, 0.1618, 0.745], ["Zr", 0.0861, 0.4862, 0.7077], ["Zr", 0.5531, 0.1994, 0.6708], ["Ga", 0.8085, 0.565, 0.5873], ["O", 0.6908, 0.3943, 0.7898], ["O", 0.5648, 0.779, 0.6143], ["O", 0.1665, 0.4993, 0.6468], ["O", 0.3763, 0.3711, 0.9889], ["Zr", 0.6964, 0.2162, 0.9319], ["Ga", 0.5329, 0.4738, 0.6176], ["O", 0.9806, 0.7325, 0.509], ["Zr", 0.9198, 0.9942, 0.7736], ["O", 0.7022, 0.6491, 0.8438], ["Zr", 0.9848, 0.3402, 0.896], ["O", 0.9951, 1.0, 0.828], ["O", 0.1272, 0.1292, 0.985], ["O", 0.3452, 0.0036, 0.5961], ["Ga", 0.0102, 0.2058, 0.7135], ["O", 0.2121, 0.6791, 0.701], ["O", 0.2973, 0.941, 0.7444], ["O", 0.1182, 0.4716, 0.5484], ["O", 0.0586, 0.5286, 0.8826], ["O", 0.4934, 0.5688, 0.896], ["Zr", 0.0645, 0.0621, 0.5268], ["O", 0.9611, 0.6129, 0.7047], ["O", 0.2328, 0.9698, 0.5186], ["O", 0.1251, 0.9216, 0.6615], ["O", 0.4645, 0.8148, 0.5423], ["O", 0.586, 0.028, 0.6369], ["O", 0.3676, 0.3375, 0.8839], ["O", 0.6233, 0.1313, 0.4435], ["O", 0.6566, 0.0533, 0.7167], ["O", 0.9729, 0.7385, 0.8565], ["Ga", 0.058, 0.4958, 0.6025], ["O", 0.1607, 0.2903, 0.7221], ["O", 0.441, 0.0091, 0.4784], ["Zr", 0.5916, 0.6934, 0.6729], ["O", 0.2626, 0.5458, 0.8353], ["O", 0.7666, 0.9183, 0.869], ["O", 0.8765, 0.8777, 0.985], ["O", 0.9705, 0.8488, 0.7327], ["O", 0.9935, 0.3173, 0.958], ["O", 0.7382, 0.7172, 0.5542], ["O", 0.5623, 0.045, 0.5575], ["Ga", 0.9925, 0.0074, 0.6361], ["O", 0.0848, 0.0623, 0.7398], ["Zr", 0.5946, 0.004, 0.8455], ["O", 0.4847, 0.7726, 0.9543], ["Zr", 0.2556, 0.152, 0.7502], ["O", 0.977, 0.9706, 0.4776], ["O", 0.0717, 0.9765, 0.5849], ["O", 0.1992, 0.1903, 0.5439], ["Zr", 0.3702, 0.1122, 0.5373], ["O", 0.6194, 0.1482, 0.8796], ["O", 0.7329, 0.0591, 0.9603], ["Ga", 0.4968, 0.9242, 0.5948], ["O", 0.9406, 0.3641, 0.6986], ["O", 0.2882, 0.9676, 0.9585], ["O", 0.6243, 0.6265, 0.4409], ["O", 0.9664, 0.6315, 0.5875], ["O", 0.8276, 0.9872, 0.6299], ["O", 0.8449, 0.0202, 0.5462], ["O", 0.8001, 0.8371, 0.7843], ["Zr", 0.2897, 0.1991, 0.8546], ["Ga", 0.8154, 0.779, 0.8393], ["Ga", 0.134, 0.3331, 0.5147], ["Zr", 0.291, 0.892, 0.8169], ["O", 0.2794, 0.8003, 0.8725], ["O", 0.7475, 0.7995, 0.6876], ["O", 0.3163, 0.7495, 0.4655], ["O", 0.0423, 0.7221, 0.9546], ["O", 0.3884, 0.0302, 0.8697], ["O", 0.2672, 0.746, 0.6085], ["O", 0.834, 0.4931, 0.5336], ["O", 0.6143, 0.3088, 0.7185], ["O", 0.1427, 0.5078, 0.7681], ["O", 0.2389, 0.0679, 0.8084], ["Ga", 0.7135, 0.9587, 0.6705], ["O", 0.5367, 0.2166, 0.9615], ["O", 0.0039, 0.4618, 0.4756], ["O", 0.442, 0.2699, 0.5394], ["O", 0.1237, 0.2489, 0.87], ["O", 0.7279, 0.2231, 0.6378], ["O", 0.505, 0.8288, 0.7018], ["O", 0.5505, 0.8505, 0.8834], ["Ga", 0.7814, 0.5056, 0.824], ["Zr", 0.6252, 0.6872, 0.9078], ["Ga", 0.9659, 0.6571, 0.9097], ["O", 0.9905, 0.1662, 0.6562], ["Zr", 0.8371, 0.7015, 0.7372], ["Ga", 0.5712, 0.6947, 0.5605], ["O", 0.514, 0.4398, 0.4743]]}, "definitions": "The barrier for holes is the channel's valence edge less the insulator's, and that for electrons is the insulator's conduction edge less the channel's. By our own rule, the glass's valence edge passes over one filled level for every 20 anions, which in oxides usually puts it 0.2 to 0.7 eV under the highest, and with nitrogen can put it further. Its conduction edge passes over up to as many empty levels that are spread over fewer than ten atoms.", "run_times": ["r²SCAN and HSE06 on the channel's crystal in our DFT code (8 atoms): 26 s on 16 vCPUs (Intel Xeon).", "melt, quench and vibrations of the glass with PET-MAD, 6 runs (110 atoms): 1,661 to 1,994 s each on 4 vCPUs (AMD EPYC).", "r²SCAN relaxation of the glass in our DFT code, 6 runs (110 atoms): 145 to 671 s each on 16 vCPUs (AMD EPYC, Intel Xeon).", "levels of the glass in our DFT code, once with HSE06 and twice with dielectric-dependent PBE0, 6 runs (110 atoms): 253 to 833 s each on 16 vCPUs (AMD EPYC, Intel Xeon).", "melt and quench of the insulator on the channel with PET-MAD, 10 runs (225 atoms): 524 to 4,263 s each on 16 vCPUs (AMD EPYC, Intel Xeon).", "r²SCAN relaxation of the stack in our DFT code, 10 runs (225 atoms): 113 to 406 s each on 16 vCPUs (AMD EPYC, Intel Xeon)."]}